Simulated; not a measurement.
{"step": "AlH(N(CH3)3)* → AlH* + N(CH3)3*", "face": "Ni₂Al₃(10-11)", "about": "Part of a network of reactions for the thermal atomic layer deposition of Ni2Al3 on itself. The slab was cut from the crystal at rev-vdW-DF2's lattice (a = 4.023, c = 4.895 Å), and is 8.5 Å thick, with its lowest 56% of atoms held and Al outermost. In rev-vdW-DF2 it had the lowest surface energy of 27 endings of 9 low-index faces that aren't polar, each in its smallest cell, at chemical potentials midway between those of the film's equilibria with its two neighbouring solids. In rev-vdW-DF2's tests of this slab with Cl, CO and an adatom, a finer k-mesh than the energies' moved an energy of adsorption by up to 0.01 eV (0.9%), a wider cell (where the site was the same) by 0.01 eV (0.9%), and more held layers by 0.04 eV (2.9%), where the percentages are of those energies' mean size.", "method": "Plane-wave PAW DFT in our DFT code. rev-vdW-DF2 made the structures and vibrations, from starts that learned potentials proposed, and r²SCAN+rVV10, optB88-vdW and RPBE are single points on those structures. optB88-vdW is close kin to rev-vdW-DF2, so their agreement shows little, and RPBE has no dispersion, so it binds large fragments too weakly. A star marks what is adsorbed. Each fragment is alone in its cell on a clean face, where a film that grows is crowded and rough. Energies are electronic, with no zero-point energy unless they say so. The slab is Al60Ni30, with its lowest 50 atoms held, in a cell of 1.21 nm² by 27.5 Å, with a dipole correction. Its k-mesh is 2×2 shifted for structures and 3×3 for energies, which are extrapolated from a Gaussian smearing of 0.2 eV. Each energy had a search for lower electronic states. rev-vdW-DF2's also tested for a magnet, and the other methods have spin only where it found one. Wavenumbers are with the slab held still, so by the reduced mass the stretch of a bond to one of its atoms is too low, by up to about half where that atom is much the lighter. Reactants and products are each at their lowest found, and apart, from runs that aren't among those timed here. Atoms count as bonded within 1.22 times the sum of their covalent radii plus 0.1 Å, and hollows of different stacking aren't told apart.", "search": "The learned potential PET-MAD began 18 scans and 40 guesses with the bonds half made, and refined the lowest, which it also tried at 24 other places. Another learned potential climbed from 32 copies of the lowest tops. DFT tried 2 of the lowest paths, and a lower one may exist. Moves between sites and conformers are taken to be faster than the step. One calculator jumped between all these structures, which is the likely cause of any warning on its trajectory's energy.", "known_errors": ["Against 15 barriers of small molecules on Ru, Rh, Ir and NiAl, derived from measurements (three are those of functionals that match molecular beams, one of them RPBE), the mean absolute error was 0.41 eV (46% of the mean size) in rev-vdW-DF2, 0.50 (55%) in r²SCAN+rVV10, 0.35 (39%) in optB88-vdW and 0.16 (18%) in RPBE. On average rev-vdW-DF2 put the 7 from the gas 0.56 eV (77%) too low, the 5 splittings on the surface 0.29 eV (31%) too low and the 3 recombinations 0.28 eV (22%) too high. In rev-vdW-DF2, 29 differences between them of over 0.2 eV (0.87 on average) were 58% off, and 86% had the right sign. So rev-vdW-DF2 missed our pass mark (0.2 eV and 25%, with differences under 50% off and 85% right in sign). RPBE met it. Trends between faces are barely tested. No measured case had a halogen, a precursor or a large ligand, or was on Mo or a silicide.", "In all 26 whole reactions that were checked against tabulated enthalpies (of metal halides, carbonyls and RuO₄), all four methods put the way from the gaseous precursor to the film too far uphill, by a mean 1.6 to 1.9 eV a molecule (47% to 57% of the mean size). Their spread doesn't show this error, and how it's shared among the steps is unknown.", "A random 162 steps were searched again on PET-MAD alone, about three times as hard and from another seed. In rev-vdW-DF2 its top was over 0.1 eV lower (about 14% of a typical barrier) in 24, and that much higher in 11. Only 10 of the lower ones were converged saddles that lead to the products, and those were at most 0.5 eV lower.", "As a test of the program alone, VASP made r²SCAN+rVV10 single points on the same structures for 1099 steps of smaller fragments without spin. Its barriers differed from our DFT code's by a mean 0.004 eV (0.6% of their mean size), and by at most 0.03."], "outcome": "The top is a saddle that was converged on DFT's forces, with a negative curvature along its mode. DFT relaxations from its two sides gave the structures before and after it. Those could stop at 0.05 eV/Å, so either may be a shelf and no true minimum.", "reaction_energy_eV": {"rev-vdW-DF2": -0.15, "r²SCAN+rVV10": -0.13, "optB88-vdW": -0.18, "RPBE": 0.04, "range": "0.22 eV, 176% of their mean size (0.05 eV without RPBE)", "signs": "differ, but only by RPBE's"}, "in_rev-vdW-DF2": {"apart": {"AlH(N(CH3)3)*": "Al to 4 Al; H to 1 Al", "AlH*": "Al to 4 Al", "N(CH3)3*": "N to 1 Al"}, "along_the_path": {"before": {"eV_against_the_top_on_the_structures_mesh": -0.61, "parting_Al1–N6_Å": 2.11, "bonded": "Al to 4 Al; H to 1 Al"}, "top": {"eV_against_the_top_on_the_structures_mesh": 0.0, "parting_Al1–N6_Å": 3.19, "bonded": "Al to 4 Al; H to 1 Al"}, "after": {"eV_against_the_top_on_the_structures_mesh": -0.74, "parting_Al1–N6_Å": 4.58, "bonded": "Al to 4 Al; N to 1 Al; H to 1 Al"}}, "at_the_top": {"bonds_to_the_slab_Å": {"Al1–Al(s)": [2.69, 2.72, 2.74, 2.78], "H15–Al(s)": [1.73]}, "own_bonds_Å": {"C2–N6": 1.45, "N6–C7": 1.46, "N6–C11": 1.46, "Al1–H15": 1.8}, "bader_charge_e": -0.45, "bader_charges_e": {"Al1": 0.44, "C2": 0.33, "N6": -0.98, "C7": 0.33, "C11": 0.34}, "work_function_eV": {"clean": 3.87, "with_it": 3.68}, "largest_move_of_a_slab_atom_Å": 0.25, "structure_Å": "Al1 0.00 0.00 1.90; C2 3.73 -1.35 3.42; H3 4.34 -1.65 4.31; H4 3.84 -2.13 2.65; H5 4.15 -0.41 3.03; N6 2.33 -1.17 3.75; C7 1.71 -2.42 4.16; H8 0.63 -2.26 4.34; H9 2.17 -2.84 5.08; H10 1.80 -3.16 3.35; C11 2.15 -0.13 4.75; H12 1.08 0.03 4.94; H13 2.64 -0.39 5.71; H14 2.58 0.81 4.38; H15 -1.53 0.94 1.79; Al(s) -1.07 -1.73 0.10; Al(s) 1.60 -1.14 -0.01; Al(s) -1.87 0.96 0.09; Al(s) 1.05 1.78 0.19"}}, "run_times": ["a search for a fragment's poses with the learned potential PET-MAD (105 atoms): 661 s on 16 vCPUs (AMD EPYC).", "a search for a step's saddles with the learned potential PET-MAD (105 atoms): 1,365 s on 16 vCPUs (AMD EPYC).", "rev-vdW-DF2 search for a saddle and its ends in our DFT code, with the learned potential PET-MAD choosing the steps, 2 runs (105 atoms): 196 to 3,930 s each on 16 vCPUs (AMD EPYC, Intel Xeon).", "rev-vdW-DF2 relaxation of a slab in our DFT code (90 atoms): 31 s on 16 vCPUs (AMD EPYC).", "rev-vdW-DF2 single point on a slab in our DFT code, with a search for lower electronic states, 3 runs (90 to 105 atoms): 22 to 587 s each on 16 vCPUs (AMD EPYC, Intel Xeon).", "r²SCAN+rVV10 single point on a slab in our DFT code, with a search for lower electronic states, 2 runs (90 to 105 atoms): 141 to 209 s each on 16 vCPUs (AMD EPYC, Intel Xeon).", "optB88-vdW single point on a slab in our DFT code, with a search for lower electronic states, 2 runs (90 to 105 atoms): 104 to 123 s each on 16 vCPUs (Intel Xeon).", "RPBE single point on a slab in our DFT code, with a search for lower electronic states, 2 runs (90 to 105 atoms): 77 to 205 s each on 16 vCPUs (Intel Xeon).", "searches for saddles and their ends with a learned potential, and not DFT (105 atoms): 21 s on one shared H100.", "rev-vdW-DF2 force constants of an adsorbate by finite differences in our DFT code, 3 runs (105 atoms): 391 to 530 s each on 16 vCPUs (AMD EPYC, Intel Xeon)."]}